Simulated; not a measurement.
{"material": "amorphous GaInO₃ on SiGe₃", "family": "amorphous insulators on silicon, germanium and other cubic channels", "design": {"channel": "SiGe3", "host": "Ga", "guest": "In", "share": 0.5, "nitrogen": 0}, "what": "one periodic stack of amorphous GaInO₃ and SiGe₃(001), with two interfaces", "formula": "Ga29In29Ge64O103Si24", "method": "A stack is periodic, with two abrupt interfaces on SiGe₃(001), and has no native oxide, interlayer, hydrogen or fixed charge. The insulator has just enough extra anions to take the electrons of the faces' cut bonds. The channel is an unstrained, ordered cell of eight atoms, and not a random alloy. The insulator was melted and quenched between the faces by the learned potential PET-MAD, with every mass set to 25 u, under restraints that keep the channel whole, its back bonds free of anions, the anions apart and the film unpolarised. Then r²SCAN relaxed it for up to about eight steps at one k-point, with the channel's inner planes held, and lined up the two sides by the potentials at their atoms. The insulator's edges are medians over 6 cells of the glass alone, which PET-MAD quenched and r²SCAN relaxed. They are from PBE0 with 1/ε∞ of exact exchange, in one snapshot of PET-MAD's zero-point and 300 K vibrations. The channel's edges are HSE06's at r²SCAN's lattice, with the valence edge raised as spin–orbit coupling raises r²SCAN's. The code is our DFT code, but for the channel's lattice and spin–orbit shift and the glass's ε∞, which are VASP's.", "check_against_measurements": {"summary": "This method failed its check, against internal photoemission from one group on 12 channels and photoemission from seven groups on silicon. Between channels, a change in the insulator's conduction edge over the channel's valence edge was 0.68 eV off (root mean square), where 0.5 was allowed and predicting no change gives 0.70. A change of insulator was 0.69 eV off for electrons, against 0.64, and 0.87 for holes, against 0.92. Without silica, both were about twice as far off as predicting no change. Against internal photoemission, the conduction edges of insulators other than silica lay 0.5 eV too low on silicon, on average, and 0.5 eV too high on germanium. Barriers for holes were 0.7 eV too high on average, and Al₂O₃'s and HfO₂'s on silicon 0.9 to 2.3 eV too high. Nine of the alloy channels weren't compared, SiGe among them. The channel's gap, which the barrier for electrons subtracts, is unchecked, as are the density, the permittivity and the bonds.", "properties": {}}, "caveats": ["The potential feels no long-range field, and it sets where the ions near the interface end up, and so the interface's dipole. Melting eight pairs again in r²SCAN moved their mean barriers by up to 0.7 eV, and the standard errors leave that out.", "A stack has a gap if r²SCAN gives it over 0.3 eV at its one k-point. The others are averaged in, and the mean is unsound if they are the majority.", "By our own rule, a cell is partly crystallised if its cations' strongest Bragg peak is over half a perfect crystal's. Glassy ones have 0.15 to 0.4 of it, and some lie between.", "The hybrid's gaps of these glasses can miss those of real films by about 2 eV either way. Silica's is 9.9 eV against a measured 8.9 (Afanas'ev and Stesmans, 2000)."], "this_stack": {"electron_barrier_ev": null, "hole_barrier_ev": null, "r2scan_gap_at_one_k_point_ev": 0.053}, "mean_of_all_stacks": {"electron_barrier_ev": null, "hole_barrier_ev": null, "percent_with_a_gap": 10.0}, "partly_crystallised": false, "strongest_bragg_peak_of_the_cations": 0.219, "mean_atom_of_the_channel_faces": {"bonds_to_insulator_anions": 2.125, "bonds_to_insulator_cations": 0.0, "bonds_along_the_face": 0.0, "share_with_under_four_bonds": 0.0}, "largest_force_left_ev_angstrom": 0.062, "quench_ps": 14.4, "structure_from_learned_potential": {"lattice_angstrom": [[11.229, 0.0, 0.0], [0.0, 11.229, 0.0], [0.0, 0.0, 33.37]], "sites_fractional": [["Ge", 0.9912, 0.9557, 0.4228], ["Ge", 0.2548, 0.2534, 0.4145], ["Ge", 0.0009, 0.4714, 0.4378], ["Ge", 0.2669, 0.7662, 0.417], ["Ge", 0.4886, 0.9637, 0.4199], ["Ge", 0.7617, 0.2683, 0.4197], ["Ge", 0.473, 0.4599, 0.425], ["Ge", 0.7723, 0.7495, 0.4129], ["Ge", 0.3778, 0.1127, 0.3779], ["Ge", 0.3772, 0.6145, 0.3805], ["Ge", 0.8792, 0.1167, 0.383], ["Ge", 0.8884, 0.6031, 0.3764], ["Si", 0.1208, 0.3854, 0.3799], ["Si", 0.1286, 0.8714, 0.3744], ["Si", 0.6216, 0.3755, 0.3783], ["Si", 0.6307, 0.8691, 0.3756], ["Si", 0.2484, 0.999, 0.3359], ["Si", 0.2468, 0.5008, 0.3379], ["Si", 0.7505, 0.0012, 0.3378], ["Si", 0.7459, 0.4977, 0.3366], ["Ge", 0.9998, 0.2505, 0.3394], ["Ge", 0.9989, 0.7454, 0.3358], ["Ge", 0.5003, 0.2469, 0.3374], ["Ge", 0.5005, 0.7447, 0.3372], ["Ge", 0.1264, 0.1236, 0.2944], ["Ge", 0.3736, 0.3764, 0.2944], ["Ge", 0.1264, 0.6236, 0.2944], ["Ge", 0.3736, 0.8764, 0.2944], ["Ge", 0.6264, 0.1236, 0.2944], ["Ge", 0.8736, 0.3764, 0.2944], ["Ge", 0.6264, 0.6236, 0.2944], ["Ge", 0.8736, 0.8764, 0.2944], ["Ge", 0.0014, 0.9986, 0.2514], ["Ge", 0.2486, 0.2514, 0.2514], ["Ge", 0.0014, 0.4986, 0.2514], ["Ge", 0.2486, 0.7514, 0.2514], ["Ge", 0.5014, 0.9986, 0.2514], ["Ge", 0.7486, 0.2514, 0.2514], ["Ge", 0.5014, 0.4986, 0.2514], ["Ge", 0.7486, 0.7514, 0.2514], ["Ge", 0.3736, 0.1236, 0.2094], ["Ge", 0.3736, 0.6236, 0.2094], ["Ge", 0.8736, 0.1236, 0.2094], ["Ge", 0.8736, 0.6236, 0.2094], ["Si", 0.1264, 0.3764, 0.2094], ["Si", 0.1264, 0.8764, 0.2094], ["Si", 0.6264, 0.3764, 0.2094], ["Si", 0.6264, 0.8764, 0.2094], ["Si", 0.2486, 0.9986, 0.1683], ["Si", 0.2486, 0.4986, 0.1683], ["Si", 0.7486, 0.9986, 0.1683], ["Si", 0.7486, 0.4986, 0.1683], ["Ge", 0.0014, 0.2514, 0.1682], ["Ge", 0.0014, 0.7514, 0.1682], ["Ge", 0.5014, 0.2514, 0.1682], ["Ge", 0.5014, 0.7514, 0.1682], ["Ge", 0.1264, 0.1236, 0.1262], ["Ge", 0.3736, 0.3764, 0.1262], ["Ge", 0.1264, 0.6236, 0.1262], ["Ge", 0.3736, 0.8764, 0.1262], ["Ge", 0.6264, 0.1236, 0.1262], ["Ge", 0.8736, 0.3764, 0.1262], ["Ge", 0.6264, 0.6236, 0.1262], ["Ge", 0.8736, 0.8764, 0.1262], ["Ge", 0.0132, 0.9969, 0.0807], ["Ge", 0.2525, 0.244, 0.0826], ["Ge", 0.9979, 0.5042, 0.0818], ["Ge", 0.2453, 0.7558, 0.081], ["Ge", 0.5043, 0.9982, 0.0809], ["Ge", 0.7502, 0.249, 0.0826], ["Ge", 0.5064, 0.4971, 0.0822], ["Ge", 0.7474, 0.7529, 0.0824], ["Ge", 0.3764, 0.119, 0.0365], ["Ge", 0.3734, 0.6236, 0.0434], ["Ge", 0.8852, 0.1274, 0.0424], ["Ge", 0.8809, 0.6443, 0.0368], ["Si", 0.1305, 0.3774, 0.0451], ["Si", 0.1421, 0.8864, 0.0322], ["Si", 0.6307, 0.3716, 0.0389], ["Si", 0.6311, 0.8754, 0.0382], ["Si", 0.3013, 0.9754, 0.9889], ["Si", 0.2674, 0.479, 0.0061], ["Si", 0.7761, 0.9925, 0.0035], ["Si", 0.7542, 0.4501, 0.9885], ["Ge", 0.9943, 0.2795, 0.0013], ["Ge", 0.9885, 0.7869, 0.9924], ["Ge", 0.4829, 0.2712, 0.997], ["Ge", 0.4904, 0.7493, 0.9987], ["O", 0.2087, 0.5425, 0.9656], ["Ga", 0.4365, 0.0841, 0.9086], ["O", 0.2591, 0.2932, 0.8079], ["O", 0.9769, 0.4452, 0.7145], ["O", 0.7365, 0.8709, 0.7569], ["In", 0.3076, 0.9501, 0.5608], ["O", 0.0631, 0.9508, 0.4719], ["In", 0.9576, 0.1855, 0.5786], ["Ga", 0.7146, 0.0078, 0.5953], ["In", 0.8613, 0.305, 0.501], ["O", 0.7899, 0.5449, 0.8633], ["O", 0.3906, 0.8644, 0.979], ["In", 0.6091, 0.2054, 0.7659], ["O", 0.6746, 0.3091, 0.8641], ["O", 0.1222, 0.8613, 0.8717], ["O", 0.5652, 0.8947, 0.6849], ["Ga", 0.1939, 0.7166, 0.8667], ["O", 0.5162, 0.478, 0.8894], ["Ga", 0.6344, 0.7887, 0.6513], ["Ga", 0.361, 0.9278, 0.8254], ["Ga", 0.1114, 0.0978, 0.4926], ["Ga", 0.5351, 0.744, 0.556], ["O", 0.08, 0.3486, 0.5699], ["In", 0.2476, 0.1665, 0.6295], ["O", 0.8822, 0.3847, 0.9861], ["O", 0.4844, 0.5047, 0.6694], ["O", 0.7773, 0.5541, 0.6161], ["O", 0.3431, 0.5471, 0.7991], ["In", 0.5764, 0.2415, 0.5809], ["O", 0.8325, 0.1352, 0.8843], ["In", 0.8742, 0.3722, 0.7611], ["Ga", 0.3227, 0.403, 0.7735], ["O", 0.8357, 0.8766, 0.8382], ["O", 0.3074, 0.3808, 0.5218], ["Ga", 0.3277, 0.6893, 0.7721], ["O", 0.3651, 0.348, 0.4371], ["O", 0.639, 0.3361, 0.6344], ["O", 0.9592, 0.5139, 0.7948], ["O", 0.9938, 0.7892, 0.6169], ["O", 0.7344, 0.8527, 0.6136], ["O", 0.0032, 0.742, 0.9424], ["In", 0.4546, 0.6231, 0.8456], ["In", 0.1037, 0.4615, 0.9208], ["O", 0.428, 0.2206, 0.8747], ["Ga", 0.8279, 0.9647, 0.7933], ["O", 0.1845, 0.7331, 0.7501], ["Ga", 0.187, 0.0014, 0.8976], ["In", 0.0667, 0.744, 0.4965], ["Ga", 0.2795, 0.2817, 0.8628], ["O", 0.2083, 0.4552, 0.7371], ["O", 0.1979, 0.6987, 0.4572], ["O", 0.0761, 0.6008, 0.8714], ["In", 0.79, 0.2212, 0.6636], ["O", 0.9474, 0.6951, 0.7145], ["O", 0.3743, 0.2438, 0.5928], ["O", 0.0884, 0.0867, 0.6085], ["O", 0.14, 0.5843, 0.5309], ["O", 0.3421, 0.9353, 0.7172], ["O", 0.8597, 0.3895, 0.4381], ["O", 0.4966, 0.1648, 0.5293], ["Ga", 0.2605, 0.6628, 0.5549], ["In", 0.0653, 0.5866, 0.7489], ["In", 0.8382, 0.7227, 0.5843], ["O", 0.7658, 0.8854, 0.9123], ["O", 0.1577, 0.1587, 0.8671], ["O", 0.2922, 0.0483, 0.9451], ["In", 0.1106, 0.3128, 0.7103], ["Ga", 0.7927, 0.2111, 0.8358], ["O", 0.3756, 0.1797, 0.6803], ["Ga", 0.3182, 0.0794, 0.7454], ["O", 0.3759, 0.3968, 0.9836], ["O", 0.9795, 0.1629, 0.5177], ["O", 0.2617, 0.0218, 0.7948], ["Ga", 0.1114, 0.6847, 0.632], ["O", 0.1707, 0.1704, 0.4486], ["O", 0.0367, 0.0222, 0.9202], ["O", 0.4816, 0.8945, 0.5441], ["O", 0.96, 0.6052, 0.4629], ["O", 0.3422, 0.9796, 0.8766], ["Ga", 0.573, 0.0216, 0.5152], ["O", 0.5882, 0.5512, 0.8056], ["In", 0.9452, 0.8663, 0.8984], ["In", 0.5427, 0.8892, 0.7486], ["O", 0.7784, 0.5915, 0.997], ["Ga", 0.9493, 0.5134, 0.8503], ["O", 0.5213, 0.7048, 0.6187], ["O", 0.523, 0.4934, 0.4736], ["O", 0.547, 0.4256, 0.5627], ["O", 0.7223, 0.0824, 0.97], ["O", 0.7281, 0.7059, 0.6857], ["O", 0.0177, 0.5531, 0.6394], ["O", 0.2179, 0.744, 0.6702], ["In", 0.988, 0.96, 0.6405], ["O", 0.1661, 0.3225, 0.6521], ["O", 0.9777, 0.0122, 0.775], ["O", 0.985, 0.3799, 0.882], ["O", 0.7353, 0.4683, 0.7193], ["O", 0.6779, 0.6748, 0.5499], ["O", 0.1031, 0.9718, 0.6923], ["O", 0.071, 0.2841, 0.9535], ["In", 0.3702, 0.6468, 0.6582], ["In", 0.9977, 0.1991, 0.9038], ["In", 0.1084, 0.1456, 0.8033], ["O", 0.5132, 0.2235, 0.9454], ["In", 0.5775, 0.5388, 0.7429], ["O", 0.2663, 0.4052, 0.8974], ["O", 0.1718, 0.1648, 0.7411], ["O", 0.7203, 0.3378, 0.7927], ["Ga", 0.7295, 0.0455, 0.9178], ["O", 0.4619, 0.6979, 0.738], ["O", 0.4167, 0.6339, 0.5408], ["In", 0.8551, 0.5578, 0.6796], ["O", 0.0473, 0.3819, 0.4817], ["O", 0.7117, 0.013, 0.542], ["In", 0.6553, 0.8753, 0.8583], ["O", 0.9378, 0.2042, 0.707], ["O", 0.3233, 0.9905, 0.6207], ["O", 0.9103, 0.7452, 0.529], ["O", 0.374, 0.8673, 0.4376], ["O", 0.5174, 0.8867, 0.8112], ["Ga", 0.5496, 0.3161, 0.8999], ["O", 0.7267, 0.2248, 0.4684], ["O", 0.5177, 0.6486, 0.9571], ["O", 0.8747, 0.8998, 0.9867], ["O", 0.7244, 0.0952, 0.802], ["O", 0.6854, 0.4407, 0.9458], ["O", 0.2492, 0.6179, 0.6083], ["Ga", 0.9824, 0.0495, 0.722], ["O", 0.2014, 0.812, 0.5444], ["O", 0.3267, 0.658, 0.8905], ["O", 0.7747, 0.2648, 0.5626], ["O", 0.5902, 0.7134, 0.8748], ["In", 0.5882, 0.5168, 0.615], ["O", 0.847, 0.0835, 0.6201], ["Ga", 0.3444, 0.2262, 0.5388], ["O", 0.872, 0.9534, 0.6922], ["Ga", 0.4495, 0.4773, 0.5212], ["Ga", 0.2011, 0.8537, 0.7111], ["O", 0.9056, 0.3359, 0.625], ["O", 0.2419, 0.0985, 0.529], ["O", 0.5934, 0.0895, 0.6202], ["Ga", 0.828, 0.8098, 0.7155], ["O", 0.6522, 0.2096, 0.7048], ["O", 0.5845, 0.0293, 0.8921], ["In", 0.3792, 0.531, 0.9317], ["In", 0.7965, 0.6232, 0.4986], ["Ga", 0.0614, 0.406, 0.6212], ["O", 0.4833, 0.0792, 0.7537], ["O", 0.695, 0.6862, 0.4531], ["In", 0.6634, 0.5996, 0.9158], ["Ga", 0.6832, 0.4517, 0.8348], ["O", 0.8443, 0.4719, 0.533], ["O", 0.9402, 0.246, 0.8074], ["O", 0.3103, 0.7665, 0.8219], ["In", 0.4614, 0.0244, 0.6609], ["O", 0.8816, 0.8475, 0.4351], ["In", 0.5069, 0.3148, 0.6833], ["Ga", 0.8116, 0.415, 0.5838], ["O", 0.473, 0.3675, 0.7466], ["O", 0.566, 0.0077, 0.462], ["Ga", 0.1408, 0.4246, 0.5243]]}, "structure_after_r2scan": {"lattice_angstrom": [[11.229, 0.0, 0.0], [0.0, 11.229, 0.0], [0.0, 0.0, 33.37]], "sites_fractional": [["Ge", 0.985, 0.9609, 0.4203], ["Ge", 0.2627, 0.2581, 0.4217], ["Ge", 0.9858, 0.4698, 0.4349], ["Ge", 0.2597, 0.7704, 0.4179], ["Ge", 0.4861, 0.9613, 0.4199], ["Ge", 0.7512, 0.2646, 0.418], ["Ge", 0.4806, 0.4712, 0.4251], ["Ge", 0.7705, 0.7556, 0.4125], ["Ge", 0.3745, 0.115, 0.3806], ["Ge", 0.3737, 0.6194, 0.3822], ["Ge", 0.8731, 0.1185, 0.3819], ["Ge", 0.8849, 0.6073, 0.3765], ["Si", 0.1228, 0.378, 0.3831], ["Si", 0.1252, 0.8737, 0.3742], ["Si", 0.6199, 0.3787, 0.3775], ["Si", 0.6287, 0.8713, 0.3752], ["Si", 0.2486, 0.0003, 0.3362], ["Si", 0.2466, 0.4988, 0.3391], ["Si", 0.7489, 0.0006, 0.3368], ["Si", 0.7471, 0.4989, 0.3361], ["Ge", 0.0008, 0.25, 0.3395], ["Ge", 0.9989, 0.7455, 0.3354], ["Ge", 0.4975, 0.2474, 0.3376], ["Ge", 0.4993, 0.7444, 0.3371], ["Ge", 0.1264, 0.1236, 0.2944], ["Ge", 0.3736, 0.3764, 0.2944], ["Ge", 0.1264, 0.6236, 0.2944], ["Ge", 0.3736, 0.8764, 0.2944], ["Ge", 0.6264, 0.1236, 0.2944], ["Ge", 0.8736, 0.3764, 0.2944], ["Ge", 0.6264, 0.6236, 0.2944], ["Ge", 0.8736, 0.8764, 0.2944], ["Ge", 0.0014, 0.9986, 0.2514], ["Ge", 0.2486, 0.2514, 0.2514], ["Ge", 0.0014, 0.4986, 0.2514], ["Ge", 0.2486, 0.7514, 0.2514], ["Ge", 0.5014, 0.9986, 0.2514], ["Ge", 0.7486, 0.2514, 0.2514], ["Ge", 0.5014, 0.4986, 0.2514], ["Ge", 0.7486, 0.7514, 0.2514], ["Ge", 0.3736, 0.1236, 0.2094], ["Ge", 0.3736, 0.6236, 0.2094], ["Ge", 0.8736, 0.1236, 0.2094], ["Ge", 0.8736, 0.6236, 0.2094], ["Si", 0.1264, 0.3764, 0.2094], ["Si", 0.1264, 0.8764, 0.2094], ["Si", 0.6264, 0.3764, 0.2094], ["Si", 0.6264, 0.8764, 0.2094], ["Si", 0.2486, 0.9986, 0.1683], ["Si", 0.2486, 0.4986, 0.1683], ["Si", 0.7486, 0.9986, 0.1683], ["Si", 0.7486, 0.4986, 0.1683], ["Ge", 0.0014, 0.2514, 0.1682], ["Ge", 0.0014, 0.7514, 0.1682], ["Ge", 0.5014, 0.2514, 0.1682], ["Ge", 0.5014, 0.7514, 0.1682], ["Ge", 0.1264, 0.1236, 0.1262], ["Ge", 0.3736, 0.3764, 0.1262], ["Ge", 0.1264, 0.6236, 0.1262], ["Ge", 0.3736, 0.8764, 0.1262], ["Ge", 0.6264, 0.1236, 0.1262], ["Ge", 0.8736, 0.3764, 0.1262], ["Ge", 0.6264, 0.6236, 0.1262], ["Ge", 0.8736, 0.8764, 0.1262], ["Ge", 0.0101, 0.9994, 0.081], ["Ge", 0.2529, 0.2431, 0.0835], ["Ge", 0.9971, 0.5041, 0.0828], ["Ge", 0.2429, 0.7574, 0.0818], ["Ge", 0.5028, 0.9984, 0.0812], ["Ge", 0.7468, 0.2513, 0.0833], ["Ge", 0.5033, 0.4981, 0.0828], ["Ge", 0.7466, 0.7546, 0.0838], ["Ge", 0.3748, 0.1202, 0.0368], ["Ge", 0.368, 0.623, 0.044], ["Ge", 0.8776, 0.1276, 0.0429], ["Ge", 0.8819, 0.6478, 0.0401], ["Si", 0.1268, 0.373, 0.0465], ["Si", 0.1368, 0.8862, 0.0326], ["Si", 0.6256, 0.3729, 0.0395], ["Si", 0.6273, 0.873, 0.0388], ["Si", 0.2945, 0.9752, 0.9911], ["Si", 0.2593, 0.478, 0.0074], ["Si", 0.7699, 0.9907, 0.0042], ["Si", 0.7523, 0.4604, 0.9921], ["Ge", 0.9863, 0.2813, 0.0033], ["Ge", 0.9821, 0.7856, 0.9937], ["Ge", 0.4782, 0.2739, 0.9976], ["Ge", 0.4851, 0.7477, 0.9994], ["O", 0.1971, 0.5404, 0.9675], ["Ga", 0.4133, 0.0749, 0.9088], ["O", 0.2347, 0.2934, 0.8104], ["O", 0.9616, 0.4401, 0.7121], ["O", 0.7165, 0.8617, 0.7582], ["In", 0.2894, 0.9418, 0.5599], ["O", 0.0631, 0.9747, 0.4667], ["In", 0.931, 0.1836, 0.5779], ["Ga", 0.6881, 0.005, 0.5973], ["In", 0.845, 0.3056, 0.4992], ["O", 0.7747, 0.5343, 0.8614], ["O", 0.3865, 0.8665, 0.9815], ["In", 0.5855, 0.1997, 0.7657], ["O", 0.6509, 0.303, 0.863], ["O", 0.1014, 0.8545, 0.8737], ["O", 0.5421, 0.8902, 0.6853], ["Ga", 0.1758, 0.712, 0.8651], ["O", 0.5003, 0.4726, 0.8924], ["Ga", 0.6088, 0.7829, 0.6512], ["Ga", 0.3399, 0.925, 0.8252], ["Ga", 0.1012, 0.1095, 0.494], ["Ga", 0.5159, 0.7395, 0.5558], ["O", 0.061, 0.3466, 0.5678], ["In", 0.2271, 0.1672, 0.6233], ["O", 0.8837, 0.4011, 0.9941], ["O", 0.469, 0.4998, 0.6745], ["O", 0.7524, 0.5498, 0.6147], ["O", 0.3171, 0.5437, 0.7999], ["In", 0.5498, 0.2364, 0.5792], ["O", 0.8107, 0.1332, 0.8851], ["In", 0.8575, 0.3616, 0.758], ["Ga", 0.3018, 0.3977, 0.7741], ["O", 0.8154, 0.8744, 0.84], ["O", 0.2948, 0.3845, 0.5211], ["Ga", 0.3057, 0.6861, 0.7718], ["O", 0.3761, 0.3575, 0.4372], ["O", 0.6153, 0.3273, 0.6342], ["O", 0.945, 0.5021, 0.7935], ["O", 0.9656, 0.79, 0.616], ["O", 0.7106, 0.8496, 0.6144], ["O", 0.9886, 0.7368, 0.9439], ["In", 0.4377, 0.6161, 0.844], ["In", 0.086, 0.4626, 0.9219], ["O", 0.4035, 0.2135, 0.8769], ["Ga", 0.8071, 0.9574, 0.7937], ["O", 0.1641, 0.727, 0.7483], ["Ga", 0.1643, 0.9969, 0.8974], ["In", 0.0491, 0.732, 0.4955], ["Ga", 0.2561, 0.2788, 0.8646], ["O", 0.1898, 0.4468, 0.737], ["O", 0.1903, 0.7054, 0.4588], ["O", 0.0575, 0.5969, 0.8718], ["In", 0.7669, 0.224, 0.6632], ["O", 0.9227, 0.6884, 0.7151], ["O", 0.3542, 0.2427, 0.5872], ["O", 0.0582, 0.0918, 0.6113], ["O", 0.1212, 0.578, 0.5291], ["O", 0.3151, 0.9301, 0.7162], ["O", 0.8455, 0.3884, 0.4368], ["O", 0.4765, 0.1576, 0.5258], ["Ga", 0.2418, 0.655, 0.5533], ["In", 0.0462, 0.5793, 0.7467], ["In", 0.8141, 0.7242, 0.5824], ["O", 0.7454, 0.8809, 0.9141], ["O", 0.138, 0.154, 0.8686], ["O", 0.2787, 0.0435, 0.9468], ["In", 0.0956, 0.3072, 0.7073], ["Ga", 0.7729, 0.2043, 0.8349], ["O", 0.3496, 0.1736, 0.6786], ["Ga", 0.2964, 0.0734, 0.7443], ["O", 0.3688, 0.3982, 0.9855], ["O", 0.9619, 0.1646, 0.5171], ["O", 0.2415, 0.0205, 0.7952], ["Ga", 0.0854, 0.6849, 0.6284], ["O", 0.2211, 0.1994, 0.4696], ["O", 0.0166, 0.0194, 0.9212], ["O", 0.4648, 0.8917, 0.5443], ["O", 0.946, 0.599, 0.4631], ["O", 0.3191, 0.9723, 0.8773], ["Ga", 0.5591, 0.0161, 0.5146], ["O", 0.5648, 0.5358, 0.8046], ["In", 0.9251, 0.861, 0.9], ["In", 0.5239, 0.8828, 0.7494], ["O", 0.7691, 0.5999, 0.0039], ["Ga", 0.9354, 0.5048, 0.8485], ["O", 0.5018, 0.6992, 0.6166], ["O", 0.5255, 0.5006, 0.4752], ["O", 0.533, 0.4237, 0.5627], ["O", 0.7149, 0.0802, 0.9708], ["O", 0.7041, 0.6997, 0.6854], ["O", 0.9935, 0.5522, 0.6372], ["O", 0.1872, 0.744, 0.6672], ["In", 0.9622, 0.9594, 0.6409], ["O", 0.1475, 0.3222, 0.6491], ["O", 0.9556, 0.0077, 0.7758], ["O", 0.9701, 0.377, 0.8828], ["O", 0.7214, 0.464, 0.7202], ["O", 0.6611, 0.6788, 0.5469], ["O", 0.0759, 0.9703, 0.6934], ["O", 0.0497, 0.2836, 0.9539], ["In", 0.3416, 0.6376, 0.656], ["In", 0.977, 0.1972, 0.9038], ["In", 0.0909, 0.1456, 0.8029], ["O", 0.5044, 0.2266, 0.9466], ["In", 0.5559, 0.532, 0.7401], ["O", 0.2482, 0.4005, 0.9002], ["O", 0.1561, 0.1662, 0.7419], ["O", 0.7074, 0.3263, 0.7924], ["Ga", 0.7107, 0.0422, 0.9186], ["O", 0.4502, 0.6999, 0.7449], ["O", 0.3987, 0.6297, 0.5402], ["In", 0.8347, 0.5524, 0.678], ["O", 0.0332, 0.3764, 0.4791], ["O", 0.6931, 0.0145, 0.5441], ["In", 0.6344, 0.8718, 0.8592], ["O", 0.914, 0.2022, 0.7089], ["O", 0.295, 0.9867, 0.6197], ["O", 0.8936, 0.7409, 0.528], ["O", 0.3682, 0.8704, 0.4382], ["O", 0.4974, 0.888, 0.8134], ["Ga", 0.5272, 0.3087, 0.8985], ["O", 0.7136, 0.2211, 0.4665], ["O", 0.5062, 0.6491, 0.9571], ["O", 0.8703, 0.9001, 0.9876], ["O", 0.7021, 0.087, 0.8028], ["O", 0.6946, 0.451, 0.9481], ["O", 0.2211, 0.6097, 0.6064], ["Ga", 0.9543, 0.0449, 0.7227], ["O", 0.1804, 0.8043, 0.5454], ["O", 0.3094, 0.653, 0.8893], ["O", 0.7533, 0.2641, 0.5612], ["O", 0.5742, 0.7059, 0.8733], ["In", 0.5647, 0.509, 0.6174], ["O", 0.8195, 0.0832, 0.6214], ["Ga", 0.3231, 0.2205, 0.5311], ["O", 0.846, 0.9477, 0.6931], ["Ga", 0.4384, 0.4754, 0.5202], ["Ga", 0.1748, 0.8486, 0.7088], ["O", 0.885, 0.3355, 0.6236], ["O", 0.2121, 0.0949, 0.5368], ["O", 0.5613, 0.0835, 0.6194], ["Ga", 0.8039, 0.8023, 0.7153], ["O", 0.6319, 0.2078, 0.7056], ["O", 0.5626, 0.0223, 0.8954], ["In", 0.3635, 0.5323, 0.932], ["In", 0.7771, 0.6206, 0.4969], ["Ga", 0.0416, 0.4063, 0.6185], ["O", 0.4612, 0.0702, 0.7538], ["O", 0.6858, 0.6916, 0.4509], ["In", 0.6498, 0.5927, 0.9137], ["Ga", 0.6688, 0.4433, 0.832], ["O", 0.826, 0.4708, 0.5315], ["O", 0.923, 0.2393, 0.809], ["O", 0.2859, 0.765, 0.8216], ["In", 0.4309, 0.0138, 0.6604], ["O", 0.8843, 0.8476, 0.4362], ["In", 0.4821, 0.3056, 0.6834], ["Ga", 0.7887, 0.4145, 0.5818], ["O", 0.4513, 0.3552, 0.7492], ["O", 0.5696, 0.9932, 0.4621], ["Ga", 0.126, 0.4189, 0.5218]]}, "definitions": "The barrier for holes is the channel's valence edge less the insulator's, and that for electrons is the insulator's conduction edge less the channel's. By our own rule, the glass's valence edge passes over one filled level for every 20 anions, which in oxides usually puts it 0.2 to 0.7 eV under the highest, and with nitrogen can put it further. Its conduction edge passes over up to as many empty levels that are spread over fewer than ten atoms.", "notes_on_the_results": {"why_null": "Most of this design's stacks have no gap, so charge can cross their interfaces and pin the line-up. The mean barriers are left null, as are those of each stack with no gap."}, "run_times": ["r²SCAN and HSE06 on the channel's crystal in our DFT code (8 atoms): 227 s on 16 vCPUs (AMD EPYC).", "melt, quench and vibrations of the glass with PET-MAD, 6 runs (120 atoms): 2,327 to 3,367 s each on 4 vCPUs (AMD EPYC).", "r²SCAN relaxation of the glass in our DFT code, 6 runs (120 atoms): 232 to 1,152 s each on 16 vCPUs (Intel Xeon).", "levels of the glass in our DFT code, once with HSE06 and twice with dielectric-dependent PBE0, 6 runs (120 atoms): 432 to 742 s each on 16 vCPUs (AMD EPYC, Intel Xeon).", "melt and quench of the insulator on the channel with PET-MAD, 10 runs (249 atoms): 565 to 1,381 s each on 16 vCPUs (AMD EPYC, Intel Xeon).", "r²SCAN relaxation of the stack in our DFT code, 10 runs (249 atoms): 275 to 1,226 s each on 16 vCPUs (AMD EPYC, Intel Xeon)."]}